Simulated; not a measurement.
{"formula": "SiC", "space_group": "R3m", "property": "Seebeck coefficient against doping and temperature", "of": {"carriers": "holes"}, "method": {"name": "Boltzmann equation at a constant relaxation time, on HSE06's bands with spin–orbit coupling, as our own script fitted them to its levels and r²SCAN's", "program": "The DFT code and BoltzTraP2 26.3.1", "known_error": "In our only tests with gaps over 1 eV in r²SCAN, on three oxides and TiCoSb, whose gaps reach 2.2 eV, it fell short of all 14 measured coefficients, typically by a third. Our checks add no k-points between the lines that a note describes, so a value can occasionally be off by several times what they show, above all where many bands cross near an edge, as in a supercell."}, "notes": ["Each mass is that of one parabolic band with as many holes and the same conductivity or Seebeck coefficient.", "The values without an axis are for grains of all orientations side by side.", "While one sign of carrier conducts, the coefficient depends on how the relaxation time changes with energy, and not on its length. The second set of values has scattering in proportion to the density of states, which in doped crystals missed measurements by more, nearly always falling short, and sometimes had the wrong sign.", "The highest power factor is sought among the dopings of 10¹⁷ to 10²¹ per cm³ that give the coefficient the carriers' own sign, and leave the Fermi level within 0.5 eV of the gap.", "Doping only moves the Fermi level in the static crystal's bands, which is crude at 10²¹ per cm³. Phonon drag and polarons are left out, and whether the crystal can be so doped or so heated isn't calculated.", "The remaining notes are on the crystal's structure and ground state.", "The gap in r²SCAN is typically 20 to 30% too narrow, by our tests."], "structure": {"cell": {"a": 3.078, "c": 83.093}, "sites": [["Si", "3a", 0, 0, 0], ["Si", "3a", 0, 0, 0.0606], ["Si", "3a", 0, 0, 0.1213], ["Si", "3a", 0, 0, 0.2424], ["Si", "3a", 0, 0, 0.3031], ["Si", "3a", 0, 0, 0.4243], ["Si", "3a", 0, 0, 0.5152], ["Si", "3a", 0, 0, 0.6061], ["Si", "3a", 0, 0, 0.697], ["Si", "3a", 0, 0, 0.8182], ["Si", "3a", 0, 0, 0.8788], ["C", "3a", 0, 0, 0.0227], ["C", "3a", 0, 0, 0.0833], ["C", "3a", 0, 0, 0.144], ["C", "3a", 0, 0, 0.2652], ["C", "3a", 0, 0, 0.3258], ["C", "3a", 0, 0, 0.4471], ["C", "3a", 0, 0, 0.538], ["C", "3a", 0, 0, 0.6289], ["C", "3a", 0, 0, 0.7198], ["C", "3a", 0, 0, 0.8409], ["C", "3a", 0, 0, 0.9016]], "relaxed_in": "r²SCAN", "starting_structure": "a calculated one from the Materials Project"}, "values": {"net_doping_per_cm3": [1e+18, 1e+19, 1e+20, 1e+21], "seebeck_coefficient_microvolt_per_K": {"300 K": [600, 403, 213, 67], "600 K": [689, 491, 295, 118], "900 K": [739, 541, 344, 157]}, "seebeck_coefficient_with_scattering_by_density_of_states_microvolt_per_K": {"300 K": [550, 353, 168, 46], "600 K": [641, 443, 249, 86], "900 K": [692, 494, 298, 120]}, "seebeck_coefficient_by_axis_microvolt_per_K": {"a": {"300 K": [600, 402, 210, 67], "600 K": [688, 490, 294, 122], "900 K": [741, 543, 346, 162]}, "c": {"300 K": [null, null, null, null], "600 K": [null, null, null, null], "900 K": [null, null, null, null]}}, "conductivity_over_relaxation_time_1e18_per_ohm_m_s": {"300 K": [0.02, 0.2, 2.1, 21], "600 K": [0.021, 0.21, 2.1, 21], "900 K": [0.021, 0.21, 2.1, null]}, "conductivity_over_relaxation_time_by_axis_1e18_per_ohm_m_s": {"a": {"300 K": [0.024, 0.24, 2.4, 24], "600 K": [0.024, 0.24, 2.4, 24], "900 K": [0.024, 0.24, 2.4, 24]}, "c": {"300 K": [null, null, null, null], "600 K": [null, null, null, null], "900 K": [null, null, null, null]}}, "fermi_level_below_the_valence_band_top_eV": {"300 K": [-0.11, -0.05, 0.02, 0.16], "600 K": [-0.28, -0.16, -0.03, 0.15], "900 K": [-0.47, -0.29, -0.1, 0.13]}, "conductivity_mass_in_electron_masses": {"300 K": [1.4, 1.4, 1.4, 1.3], "600 K": [1.4, 1.4, 1.3, 1.4], "900 K": [1.4, 1.4, 1.4, null]}, "seebeck_mass_in_electron_masses": {"300 K": [2.3, 2.3, 2.3, 2.3], "600 K": [2.3, 2.3, 2.3, 2.2], "900 K": [2.2, 2.2, 2.2, 2.2]}, "highest_power_factor_over_relaxation_time_1e10_W_per_m_K2_s": {"300 K": 11, "600 K": 30, "900 K": null}, "doping_at_that_power_factor_per_cm3": {"300 K": 3e+20, "600 K": 7e+20, "900 K": null}, "seebeck_coefficient_at_that_power_factor_microvolt_per_K": {"300 K": 127, "600 K": 144, "900 K": null}, "gap_of_these_bands_eV": 2.88}, "ground_state": {"method": "r²SCAN", "program": "dft", "energy_above_hull_meV_per_atom": 0, "magnetic_order": "none"}, "notes_on_the_results": {"notes": ["The bands are r²SCAN's, corrected by a fit to HSE06's own levels at 38 k-points. Near the edges the fit misses a point that is left out of it by about 1 meV, on average.", "The bands have a gap of 2.88 eV, against a gap of 2.35 eV in r²SCAN with spin–orbit coupling.", "The sums count the calculated bands' states within 1.2 eV of the band edges, with BoltzTraP2's limit on the Fermi function's argument (fd._FD_XMAX) set to 60. For the second set, our script finds the mean squared velocity at each energy in bins of 0.005 meV, on up to eight randomly shifted k-meshes.", "BoltzTraP2 interpolated the bands from 706 k-points that symmetry leaves distinct, and misses further points near the edges by about 2 meV. The crystal's lattice planes lie up to 27.7 Å apart, so each k-point near a band edge was put on a line of 16 across the zone, at right angles to those planes. As a check, the sums were repeated with lines of half as many, and with a Fourier series that is smoother from one line to the next, each time with other random shifts. That changes the given tables of Seebeck coefficients and conductivities by 5% or less, with a coefficient's size taken as at least 86 μV/K and at most 500. Any that it changes by over 5%, or doesn't give, is null, as is an axis's coefficient wherever its conductivity is. So is any mass or power factor that rests on one, or itself changes by over 10%, or whose best doping isn't settled."]}, "run_times": {"this_property": ["r²SCAN+SOC single point with band energies, 5 runs (22 atoms, 64 k-points): from 9 s (bands at 3 k-points) to 43 s (bands at 78 k-points) on 16 vCPUs (AMD EPYC), summing to 2.0 min.", "Gaussian-process model of a hybrid's correction to the bands, 3 runs: 1 s each on 4 vCPUs (Intel Xeon), summing to 3 s.", "HSE06+SOC single point with band energies, 2 runs (22 atoms, 49 k-points, light settings): 5.5 min (bands at 12 k-points) and 7.7 min (bands at 18 k-points) on 16 vCPUs (AMD EPYC).", "r²SCAN+SOC single point with band energies, 4 runs (22 atoms, 64 k-points, bands at 145 k-points): 61 s to 3.2 min each on 16 vCPUs (Intel Xeon), summing to 7.8 min.", "BoltzTraP2, band interpolation and Boltzmann transport, 3 runs (22 atoms, 54 bands): from 1.8 min (362 irreducible k-points) to 5.5 min (706 irreducible k-points) on 4 vCPUs (Intel Xeon), summing to 12 min.", "Together these used 6.9 vCPU-hours."]}}